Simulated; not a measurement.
{"formula": "Tl2AcScTe4", "space_group": "P2/m", "property": "electric field gradients and quadrupole couplings", "method": {"name": "r²SCAN+rVV10", "program": "dft", "known_error": "In our tests on 74 crystals, 83 quadrupole couplings of various elements lay typically 10% from the measured ones, and within 25% four times in five, though small ones can be far off."}, "notes": ["The gradients are for atoms at rest. Vzz is the tensor's principal value of largest size. A coupling is the size of eQVzz/h, for the isotope's tabulated quadrupole moment Q (Stone, IAEA, INDC(NDS)-0833, 2021). A site's number counts its element's sites in the structure's order.", "Spin–orbit coupling is left out, which can move the gradients at and beside Tl and Te. In our tests it moved some heavy elements' by next to nothing, and Bi's in Bi₂Se₃ by over half.", "We haven't compared a gradient at Tl1, Tl2 and Ac with measurement, so the known error doesn't cover it.", "The remaining notes are on the crystal's structure and ground state.", "Without spin–orbit coupling, a narrow gap in r²SCAN+rVV10 of a compound of Sb, Te, Hg or Tl can be too wide as well as too narrow.", "With spin–orbit coupling a gap in r²SCAN+rVV10 is usually too narrow, so it needn't be nearer the real one than the gap without."], "caution": "Some of these results are doubtful; see the notes after them.", "structure": {"cell": {"a": 7.86, "b": 4.499, "c": 8.428, "beta": 107.6}, "sites": [["Tl", "1a", 0, 0, 0], ["Tl", "1e", 0.5, 0.5, 0], ["Sc", "1f", 0, 0.5, 0.5], ["Ac", "1g", 0.5, 0, 0.5], ["Te", "2m", 0.211, 0, 0.7104], ["Te", "2n", 0.2304, 0.5, 0.2756]], "relaxed_in": "r²SCAN+rVV10", "starting_structure": "a calculated one from the Alexandria database"}, "values": {"sites": {"Tl1": {"Vzz_1e21_V_per_m2": -4.33, "asymmetry": 0.31}, "Tl2": {"Vzz_1e21_V_per_m2": -2.4, "asymmetry": 0.07}, "Sc": {"Vzz_1e21_V_per_m2": -0.79, "asymmetry": 0.9, "Vzz_axis": "at 16° to its shortest bond (to Te)", "isotope": "45Sc", "quadrupole_coupling_size_MHz": 4.18, "highest_NQR_line_MHz": 0.817}, "Ac": {"Vzz_1e21_V_per_m2": -7.56, "asymmetry": 0.54}, "Te1": {"Vzz_1e21_V_per_m2": -9.51, "asymmetry": 0.1}, "Te2": {"Vzz_1e21_V_per_m2": 8.97, "asymmetry": 0.76}}}, "ground_state": {"method": "r²SCAN+rVV10", "program": "dft", "energy_above_hull_meV_per_atom": 57, "magnetic_order": "none"}, "notes_on_the_results": {"notes": ["Where the asymmetry is near 1, Vzz's sign and axis say little."]}, "run_times": {"this_property": ["r²SCAN+rVV10 single point with electric field gradients (8 atoms, 140 k-points): 34 s on 4 vCPUs (Intel Xeon)."]}}